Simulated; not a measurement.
{"formula": "ScTaO4", "space_group": "P2/c", "property": "point defect", "of": {"defect": "interstitial Ta"}, "method": {"name": "DD-RSH-CAM supercell at one k-point, with the atoms relaxed from where r²SCAN left them after a search in PBEsol, and corrected for its size, with r²SCAN's changes of energy in a larger supercell of 240 atoms", "program": "VASP 6.6.1, with our DFT code for the band gap and the permittivities, and pydefect 0.10.1 for the correction", "known_error": "This sort of defect wasn't checked systematically, but donors' levels deeper than 0.1 eV were 0.4 eV from measured ones on average, and anion vacancies' 0.2 eV; those tests had no larger supercell and no relaxation in the hybrid."}, "notes": ["Charges from +5 to −3 were calculated, in a supercell of 96 atoms whose images lie 11.2 Å apart. There, at one mean-value k-point, away from Γ, VASP relaxed 51 defect structures with PBEsol, and then, with r²SCAN, the best at each charge that the defect held. A relaxation stops, often at its first step in the second functional, once it is predicted to gain under 4 meV more in the first or 8 meV in the second, and that gain is counted. One that runs out of steps may have up to 50 meV left. The size correction (after Kumagai and Oba) uses a static permittivity of 19 to 28 by axis.", "The remaining notes are on the crystal's structure and ground state.", "In a wide-gap oxide of Ti, V, Nb, Ta, Mo or W, the gap in r²SCAN is typically 0 to 15% below the measured edge of absorption, by our tests."], "caution": "Some of these results are doubtful; see the notes after them.", "structure": {"cell": {"a": 4.806, "b": 5.69, "c": 5.111, "beta": 91.41}, "sites": [["Sc", "2e", 0, 0.177, 0.25], ["Ta", "2f", 0.5, 0.6777, 0.25], ["O", "4g", 0.2358, 0.1159, 0.5944], ["O", "4g", 0.2824, 0.3932, 0.0646]], "relaxed_in": "r²SCAN", "starting_structure": "a calculated one from the Materials Project"}, "values": {"host_band_gap_eV": 7.08, "stable_charges": [5, 3, 2, 1, 0, -1, -2, -3], "further_charges_may_be_stable": true, "transition_levels": [{"charges": "+5/+3", "above_valence_band_eV": 3.94, "below_conduction_band_eV": 3.13}, {"charges": "+3/+2", "above_valence_band_eV": 4.61, "below_conduction_band_eV": 2.47}, {"charges": "+2/+1", "above_valence_band_eV": 4.73, "below_conduction_band_eV": 2.35}, {"charges": "+1/0", "above_valence_band_eV": 5.41, "below_conduction_band_eV": 1.67}, {"charges": "0/-1", "above_valence_band_eV": 5.65, "below_conduction_band_eV": 1.42}, {"charges": "-1/-2", "above_valence_band_eV": 5.94, "below_conduction_band_eV": 1.14}, {"charges": "-2/-3", "above_valence_band_eV": 6.19, "below_conduction_band_eV": 0.89}]}, "ground_state": {"method": "r²SCAN", "program": "our DFT code", "energy_above_hull_meV_per_atom": 0, "magnetic_order": "none"}, "notes_on_the_results": {"notes": ["VASP then relaxed the perfect cell and nine of the defect's structures in DD-RSH-CAM, on the same lattice. The perfect cell's atoms moved by up to 0.03 Å, which gained 0.24 eV, and the defect's structures were given the same moves beforehand. The valence-band top is the perfect cell's highest level, moved by r²SCAN's step from its k-point to the true top. The gap of 7.08 eV is DD-RSH-CAM's by our DFT code on r²SCAN's structure, plus the 0.08 eV by which relaxing widened it at the cell's k-point. These values leave out spin–orbit coupling, which hardly changes the ground state's gap. DD-RSH-CAM's share of exact exchange falls from 100% at short range to 22% at long range, which is the inverse of the crystal's electronic permittivity, and is half way between at 0.3 Å. Where a band edge is made of d levels whose shell isn't full, DD-RSH-CAM's gap can be far too wide: by 1 to 3 eV in the monoxides from MnO to NiO (Liu et al., 2020, J. Phys.: Condens. Matter 32, 015502). In our tests it is 0.7 eV too wide in TiO₂, whose shell is empty, and in LiCoO₂, whose cobalt has no moment, it is 6.5 eV where HSE06 gives 4.2.", "With r²SCAN, VASP also relaxed the states that are stable or nearly so in a larger supercell, of 240 atoms whose images lie 15.4 Å apart, and corrected them likewise. That changed their energies by +0.20 eV at +5, +0.06 eV at +4, +0.01 eV at +3, −0.03 eV at +2, −0.06 eV at +1, −0.08 eV at 0, −0.12 eV at −1, −0.04 eV at −2 and −0.06 eV at −3. DD-RSH-CAM wasn't run in that cell, and its energies at those charges are given the same changes.", "As the Fermi level rises through the gap, the defect's charge goes from +5 to +3, then +2, then +1, then 0, then −1, then −2, then −3. (+5/+3) lies 3.94 eV above the valence-band top and 3.13 eV below the conduction-band bottom. It takes more than one electron at once, but there the charge +4 lies 0.08 eV higher, so near that a negative U isn't shown. (+3/+2) lies 4.61 eV above the valence-band top and 2.47 eV below the conduction-band bottom. (+2/+1) lies 4.73 eV above the valence-band top and 2.35 eV below the conduction-band bottom. (+1/0) lies 5.41 eV above the valence-band top and 1.67 eV below the conduction-band bottom. (0/−1) lies 5.65 eV above the valence-band top and 1.42 eV below the conduction-band bottom. (−1/−2) lies 5.94 eV above the valence-band top and 1.14 eV below the conduction-band bottom. (−2/−3) lies 6.19 eV above the valence-band top and 0.89 eV below the conduction-band bottom.", "Counting from the valence-band top, the study from r²SCAN's energies, in HSE06's gap of 5.8 eV, has (+5/+4) at 3.36 eV; (+4/+3) at 3.38 eV; (+3/+2) at 3.84 eV; (+2/+1) at 3.96 eV; (+1/0) at 4.48 eV; (0/−1) at 4.69 eV; (−1/−2) at 5.24 eV; (−2/−3) at 5.35 eV. That puts (+5/+4) 2.44 eV, (+4/+3) 2.43 eV, (+3/+2) 1.97 eV, (+2/+1) 1.85 eV, (+1/0) 1.32 eV, (0/−1) 1.11 eV, (−1/−2) 0.57 eV and (−2/−3) 0.45 eV below HSE06's conduction-band bottom.", "At a charge of +3, it has 6 O at 1.98 to 2.09 Å. At a charge of +2, with one unpaired electron and 81% of the atoms' spin on two Ta, it has 6 O at 1.99 to 2.10 Å. At a charge of +1, it has 6 O at 2.01 to 2.19 Å. At a charge of +5, it has 6 O at 1.90 to 2.13 Å, and one Sc atom has moved 2.4 Å away from it. At a charge of 0, with one unpaired electron and 80% of the atoms' spin on three Ta, it has 6 O at 2.09 to 2.13 Å.", "The defect's own relaxation in DD-RSH-CAM gained 0.06 eV at +5, 0.07 eV at +4, 0.07 eV at +3, 0.07 eV at +2, 0.07 eV at +1, 0.06 eV at 0, 0.04 eV at −1, 0.08 eV at −2 and 0.11 eV at −3.", "The following capture's numbers are only for information, and aren't settled, since one of its two states isn't counted as stable. At a charge of +3 the defect can capture a hole from the valence-band top, which frees 3.86 eV. The atoms then rearrange, by 51.4 amu^½ Å in mass-weighted distance, and give 0.93 eV to phonons, so the emission peaks at 2.93 eV. Of that relaxation, 0.58 eV is the correction for the cell's size, mostly for the ions' polarisation beyond it. The motion and its forces are only those within the cell. An atom moves by 1.5 Å or more, so that distance is too long if a like site lies nearer. By the forces that set off that motion, the phonons' mean energy is 102 meV, and so the Huang–Rhys factor is 9.1. That makes the band 0.73 eV wide at half its height in the cold, and 0.74 eV at 300 K. The two states' parabolas cross 2.3 eV up, which is the classical barrier to capture without light. Any error in DD-RSH-CAM's gap passes into these energies. This capture is at the level (+4/+3), 3.86 eV above the valence-band top and 3.22 eV below the conduction-band bottom. That isn't among the levels above, since the state at a charge of +4 misses being stable by 0.08 eV where it comes nearest. In that state, with one unpaired electron and 67% of the atoms' spin on one Ta, it has 6 O at 1.96 to 2.20 Å, and one Sc atom has moved 2.3 Å away from it.", "Where Ta has a partly filled d or f shell, its levels are less sure, since its starting structures and spins are r²SCAN's, and a hybrid too can misplace such a shell. At a charge of +5 the correction for the cell's size is 2.5 eV. It takes the charge as a point, and hasn't been tested here at so high a charge, so what rests on that state is less sure than usual.", "Each charge's spin was chosen in PBEsol, at a k-point that splits degenerate levels, so a higher one may be the true one. Only its likeliest places were calculated, so a lower one may have been missed. At a charge of +5 it has pushed one Sc so far that it may have taken that atom's site, and left that atom as the interstitial. The two may then cost less apart. Only the nearest neighbours are listed, so longer bonds may be left out.", "The charge +2 is stable by only 0.06 eV, which is within this method's error, so it may not be stable at all. In the study in r²SCAN, the last electron at a charge of −3 is bound hardly more deeply, if at all, than one that traps itself in the perfect crystal, which gains 0.41 eV with its self-interaction avoided. So it may belong or pass to the host, and that charge may not be stable.", "The remaining notes are on the crystal's structure and ground state.", "Learned potentials relaxed some other structures of this formula and put them higher, and DFT didn't calculate them, so one may still be lower."]}, "run_times": {"this_property": ["Our DFT code, r²SCAN DFPT permittivity and Born charges with their ground state (12 atoms, 72 k-points, further k-points of its own for the field's response): 8 s on 16 vCPUs (AMD EPYC).", "Our DFT code, RPA@r²SCAN dielectric matrix at one q-point with its ground state (12 atoms, 4 k-points, 1,254 empty bands, 150 eV screening cutoff): 13 s on 16 vCPUs (AMD EPYC).", "Our DFT code, DD-RSH-CAM single point (12 atoms, 40 k-points): 27 s on 16 vCPUs (AMD EPYC).", "Our DFT code, DD-RSH-CAM's screened stand-in single point with band energies (12 atoms, 40 k-points, bands at 13 k-points): 79 s on 16 vCPUs (AMD EPYC).", "Our DFT code, r²SCAN single point (12 atoms, 72 k-points): 14 s on 4 vCPUs (AMD EPYC 7R43).", "Our DFT code, HSE06 single point with band energies (12 atoms, 40 k-points, bands at 13 k-points): 68 s on 16 vCPUs (AMD EPYC).", "Our DFT code, r²SCAN single point with band energies (12 atoms, 144 k-points, bands at 4 k-points): 10 s on 4 vCPUs (AMD EPYC).", "Our DFT code, r²SCAN DFPT Γ-point phonons, permittivity and Born charges with their ground state (12 atoms, 72 k-points, further k-points of its own for the field's response): 18 s on 16 vCPUs (AMD EPYC).", "pydefect, finite-size charge corrections, 74 runs: 2 to 6 s each on 4 vCPUs, summing to 3.0 min.", "Its runs, timed or not, include those on the perfect crystal, and the semilocal search for the defect's structures."]}}